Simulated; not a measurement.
{"formula": "P2TeSe6", "space_group": "R3", "property": "Seebeck coefficient against doping and temperature", "of": {"carriers": "electrons"}, "method": {"name": "Boltzmann equation at a constant relaxation time, on r²SCAN's bands with spin–orbit coupling and without rVV10", "program": "The DFT code and BoltzTraP2 26.3.1", "known_error": "In our only tests with gaps over 1 eV in r²SCAN, on three oxides and TiCoSb, whose gaps reach 2.2 eV, it fell short of all 14 measured coefficients, typically by a third."}, "notes": ["Each mass is that of one parabolic band with as many electrons and the same conductivity or Seebeck coefficient. Those are of the electrons alone, and count the undoped crystal's own among them.", "The values without an axis are for grains of all orientations side by side.", "While one sign of carrier conducts, the coefficient depends on how the relaxation time changes with energy, and not on its length. The second set of values has scattering in proportion to the density of states, which in doped crystals missed measurements by more, nearly always falling short, and sometimes had the wrong sign.", "The highest power factor is sought among the dopings of 10¹⁷ to 10²¹ per cm³ that give the coefficient the carriers' own sign, and leave the Fermi level within 0.5 eV of the gap.", "Doping only moves the Fermi level in the static crystal's bands, which is crude at 10²¹ per cm³. Phonon drag and polarons are left out, and whether the crystal can be so doped or so heated isn't calculated.", "The remaining notes are on the crystal's structure and ground state.", "The gap in r²SCAN+rVV10 is typically 20 to 30% too narrow, by our tests.", "With spin–orbit coupling a gap in r²SCAN+rVV10 is usually too narrow, so it needn't be nearer the real one than the gap without."], "caution": "Some of these results are doubtful; see the notes after them.", "structure": {"cell": {"a": 6.466, "c": 20.009}, "sites": [["P", "3a", 0, 0, 0], ["P", "3a", 0, 0, 0.112], ["Te", "3a", 0, 0, 0.3881], ["Se", "9b", 0.0106, 0.6709, 0.8098], ["Se", "9b", 0.0183, 0.3342, 0.6357]], "relaxed_in": "r²SCAN+rVV10", "starting_structure": "a guess, made by putting other elements into another crystal's structure, and relaxing or resizing it with learned potentials"}, "values": {"net_doping_per_cm3": [1e+18, 1e+19, 1e+20, 1e+21], "seebeck_coefficient_microvolt_per_K": {"300 K": [-606, -408, -218, -62], "600 K": [-698, -500, -303, -122], "900 K": [-625, -546, -350, -160]}, "seebeck_coefficient_with_scattering_by_density_of_states_microvolt_per_K": {"300 K": [-532, -335, -146, -15], "600 K": [-636, -438, -243, -75], "900 K": [-600, -500, -305, -127]}, "seebeck_coefficient_by_axis_microvolt_per_K": {"a": {"300 K": [-600, -403, -212, -54], "600 K": [-693, -495, -298, -120], "900 K": [-610, -546, -350, -163]}, "c": {"300 K": [-620, -423, -234, -79], "600 K": [-709, -510, -314, -126], "900 K": [-657, -546, -349, -153]}}, "conductivity_over_relaxation_time_1e18_per_ohm_m_s": {"300 K": [0.019, 0.19, 1.7, 9.7], "600 K": [0.011, 0.11, 1.0, 7.4], "900 K": [0.0083, 0.075, 0.73, 6.0]}, "conductivity_over_relaxation_time_by_axis_1e18_per_ohm_m_s": {"a": {"300 K": [0.021, 0.2, 1.8, 9.6], "600 K": [0.011, 0.11, 1.0, 7.3], "900 K": [0.0085, 0.076, 0.74, 6.0]}, "c": {"300 K": [0.016, 0.16, 1.5, 9.9], "600 K": [0.01, 0.1, 0.97, 7.6], "900 K": [0.008, 0.073, 0.71, 6.0]}}, "undoped_seebeck_coefficient_microvolt_per_K": {"600 K": 237, "900 K": 253}, "undoped_seebeck_coefficient_with_scattering_by_density_of_states_microvolt_per_K": {"600 K": 88, "900 K": 183}, "undoped_seebeck_coefficient_by_axis_microvolt_per_K": {"a": {"600 K": 307, "900 K": 306}, "c": {"600 K": 44, "900 K": 106}}, "undoped_conductivity_over_relaxation_time_1e18_per_ohm_m_s": {"600 K": 4.1e-05, "900 K": 0.0043}, "undoped_conductivity_over_relaxation_time_by_axis_1e18_per_ohm_m_s": {"a": {"600 K": 4.5e-05, "900 K": 0.0047}, "c": {"600 K": 3.3e-05, "900 K": 0.0034}}, "undoped_carriers_of_each_sign_per_cm3": {"600 K": 1600000000000000.0, "900 K": 2.1e+17}, "fermi_level_above_the_conduction_band_bottom_eV": {"300 K": [-0.12, -0.06, 0.0, 0.09], "600 K": [-0.32, -0.2, -0.08, 0.07], "900 K": [-0.53, -0.35, -0.17, 0.03]}, "conductivity_mass_in_electron_masses": {"300 K": [1.5, 1.5, 1.6, 2.9], "600 K": [2.7, 2.7, 2.8, 3.8], "900 K": [3.8, 3.8, 3.9, 4.7]}, "seebeck_mass_in_electron_masses": {"300 K": [2.4, 2.4, 2.4, 2.1], "600 K": [2.4, 2.4, 2.4, 2.3], "900 K": [2.3, 2.3, 2.3, 2.2]}, "highest_power_factor_over_relaxation_time_1e10_W_per_m_K2_s": {"300 K": 8.8, "600 K": 13, "900 K": 16}, "doping_at_that_power_factor_per_cm3": {"300 K": 2e+20, "600 K": 4e+20, "900 K": 7e+20}, "seebeck_coefficient_at_that_power_factor_microvolt_per_K": {"300 K": -172, "600 K": -185, "900 K": -187}, "gap_of_these_bands_eV": 1.3}, "ground_state": {"method": "r²SCAN+rVV10", "program": "dft", "energy_above_hull_meV_per_atom": 0, "magnetic_order": "none"}, "notes_on_the_results": {"notes": ["The undoped crystal's own electrons and holes change the coefficient by 10 μV/K or more up to 10¹⁸ per cm³ at 900 K, and the second set's often at heavier doping and lower temperature too. Those values hang on the gap, and on giving electrons and holes the same relaxation time. r²SCAN usually makes a gap too narrow. HSE06 gives these bands a gap of 1.58 eV.", "The bands have a gap of 1.30 eV, against a gap of 1.53 eV without spin–orbit coupling.", "Within 0.3 eV of their bottom, the conduction bands have minima at a point near k = (0.18, 0.17, 0.06) (6 valleys, in one spin–orbit branch), at the zone-boundary point k = (0.5, 0, 0.5) (3 valleys, in one spin–orbit branch, 0.14 eV higher) and at the zone-boundary point k = (0, 0.5, 1) (3 valleys, in one spin–orbit branch, 0.15 eV higher). Here k is in the reciprocal axes of the conventional cell. Valleys with a barrier of under 15 meV between them count as one. Where the coupling parts the spins, a valley that is named for a point may lie beside it. Where two bands cross, the interpolation can make the crossing look like a valley.", "The sums count the calculated bands' states within 1.2 eV of the band edges, with BoltzTraP2's limit on the Fermi function's argument (fd._FD_XMAX) set to 60. For the second set, our script finds the mean squared velocity at each energy in bins of 0.005 meV, on up to eight randomly shifted k-meshes.", "BoltzTraP2 interpolated the bands from 346 k-points that symmetry leaves distinct, and misses further points near the edges by about 1 meV. As a check, the sums were repeated with those further points in the interpolation, with other random shifts. That changes the given tables of Seebeck coefficients and conductivities by 3% or less, with a coefficient's size taken as at least 86 μV/K and at most 500.", "The undoped values hang on the gap, and the coefficient above all on the assumption that electrons and holes have the same relaxation time. At 600 K they hold only for a perfect crystal, since a real one's defects can outnumber so few carriers. At 300 K so few carriers cross the gap that they aren't given."]}, "run_times": {"this_property": ["r²SCAN single point, 2 runs (9 atoms): 9 s (50 k-points) and 20 s (196 k-points) on 4 vCPUs (AMD EPYC).", "r²SCAN single point with band energies, 4 runs (9 atoms, 50 k-points): from 13 s (bands at 15 k-points) to 27 s (bands at 69 k-points) on 4 vCPUs (AMD EPYC), summing to 78 s.", "r²SCAN+SOC single point with band energies, 3 runs (9 atoms, 50 k-points): from 16 s (bands at 35 k-points) to 81 s (bands at 238 k-points) on 16 vCPUs (AMD EPYC), summing to 2.2 min.", "BoltzTraP2, band interpolation and Boltzmann transport, 2 runs (9 atoms, 18 bands): 28 s (386 irreducible k-points) and 32 s (346 irreducible k-points) on 4 vCPUs (AMD EPYC).", "BoltzTraP2, band interpolation and search for valleys (9 atoms, 18 bands, 346 irreducible k-points): 3 s on 4 vCPUs (AMD EPYC).", "Together these used 46 vCPU-minutes."]}}